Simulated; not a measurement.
{"step": "CH2C(C)O* + O* → CHC(C)O* + OH*", "face": "Rh(211)", "about": "Part of a network of reactions for the thermal atomic layer deposition of Rh on itself. The slab was cut from the crystal at rev-vdW-DF2's lattice (a = 3.811 Å), and is 8.4 Å thick, with its lowest 50% of atoms held. It has (111) terraces three atoms wide, between (100) steps. In rev-vdW-DF2's tests of this slab with Cl, CO and an adatom, a finer k-mesh than the energies' moved an energy of adsorption by up to 0.02 eV (1.3%), a wider cell (where the site was the same) by 0.006 eV (0.4%), and more held layers by 0.03 eV (1.7%), where the percentages are of those energies' mean size. The clean slab has no moment in rev-vdW-DF2, but r²SCAN+rVV10 has a magnetic state that is 2 meV an atom lower, which isn't used.", "method": "Plane-wave PAW DFT in our DFT code. rev-vdW-DF2 made the structures and vibrations, from starts that learned potentials proposed, and r²SCAN+rVV10, optB88-vdW and RPBE are single points on those structures. optB88-vdW is close kin to rev-vdW-DF2, so their agreement shows little, and RPBE has no dispersion, so it binds large fragments too weakly. A star marks what is adsorbed. Each fragment is alone in its cell on a clean face, where a film that grows is crowded and rough. Energies are electronic, with no zero-point energy unless they say so. The slab is Rh72, with its lowest 36 atoms held, in a cell of 1.07 nm² by 25 Å, with a dipole correction. Its k-mesh is 2×2 shifted for structures and 3×3 for energies, which are extrapolated from a Gaussian smearing of 0.2 eV. Each energy had a search for lower electronic states. rev-vdW-DF2's also tested for a magnet, and the other methods have spin only where it found one. Wavenumbers are with the slab held still, so by the reduced mass the stretch of a bond to one of its atoms is too low, by up to about half where that atom is much the lighter. Reactants and products are each at their lowest found, and apart, from runs that aren't among those timed here. Atoms count as bonded within 1.22 times the sum of their covalent radii plus 0.1 Å, and hollows of different stacking aren't told apart.", "search": "The learned potential PET-MAD began 18 scans and 40 guesses with the bonds half made, and refined the lowest, which it also tried at 24 other places. Another learned potential climbed from 32 copies of the lowest tops. DFT tried 4 of the lowest paths, and a lower one may exist. Moves between sites and conformers are taken to be faster than the step. One calculator jumped between all these structures, which is the likely cause of any warning on its trajectory's energy.", "known_errors": ["Against 15 barriers of small molecules on Ru, Rh, Ir and NiAl, derived from measurements (three are those of functionals that match molecular beams, one of them RPBE), the mean absolute error was 0.41 eV (46% of the mean size) in rev-vdW-DF2, 0.50 (55%) in r²SCAN+rVV10, 0.35 (39%) in optB88-vdW and 0.16 (18%) in RPBE. On average rev-vdW-DF2 put the 7 from the gas 0.56 eV (77%) too low, the 5 splittings on the surface 0.29 eV (31%) too low and the 3 recombinations 0.28 eV (22%) too high. In rev-vdW-DF2, 29 differences between them of over 0.2 eV (0.87 on average) were 58% off, and 86% had the right sign. So rev-vdW-DF2 missed our pass mark (0.2 eV and 25%, with differences under 50% off and 85% right in sign). RPBE met it. Trends between faces are barely tested. No measured case had a halogen, a precursor or a large ligand, or was on Mo or a silicide.", "A random 162 steps were searched again on PET-MAD alone, about three times as hard and from another seed. In rev-vdW-DF2 its top was over 0.1 eV lower (about 14% of a typical barrier) in 24, and that much higher in 11. Only 10 of the lower ones were converged saddles that lead to the products, and those were at most 0.5 eV lower.", "As a test of the program alone, VASP made r²SCAN+rVV10 single points on the same structures for 1099 steps of smaller fragments without spin. Its barriers differed from our DFT code's by a mean 0.004 eV (0.6% of their mean size), and by at most 0.03."], "outcome": "The top is a saddle that was converged on DFT's forces, with a negative curvature along its mode. DFT relaxations from its two sides gave the structures before and after it. Those could stop at 0.05 eV/Å, so either may be a shelf and no true minimum.", "top_above_the_reactants_eV": {"rev-vdW-DF2": 1.74, "r²SCAN+rVV10": 1.76, "optB88-vdW": 1.8, "RPBE": 1.95, "range": "0.21 eV, 12% of their mean size (0.06 eV without RPBE)"}, "reaction_energy_eV": {"rev-vdW-DF2": -0.01, "r²SCAN+rVV10": -0.05, "optB88-vdW": -0.01, "RPBE": -0.16, "range": "0.15 eV, of values near zero (0.04 eV without RPBE)", "signs": "too near zero to tell"}, "rates": {"about": "By transition-state theory, at kT/h over the highest in free energy of the top and the two sides, with no tunnelling, diffusion or count of equivalent paths. Where two fragments meet, a constant is per site, and is to be multiplied by both coverages. The adsorbate's atoms vibrate harmonically on a rigid slab, with imaginary modes and those under 50 cm⁻¹ raised to that, which understates the entropy of what is loosely bound.", "°C": [200, 300, 400], "forward": {"rev-vdW-DF2_zero_point_change_to_the_top_eV": -0.17, "rev-vdW-DF2_prefactor_over_the_top_at_300_°C_per_s": "3.9e+12", "log10_rate_constant_per_s": {"rev-vdW-DF2": [-4.2, -1.2, 0.9], "r²SCAN+rVV10": [-4.4, -1.4, 0.7], "optB88-vdW": [-4.9, -1.8, 0.4], "RPBE": [-6.5, -3.1, -0.7], "range": [2.3, 1.9, 1.6], "range_without_RPBE": [0.7, 0.6, 0.5]}}, "backward": {"rev-vdW-DF2_zero_point_change_to_the_top_eV": -0.14, "rev-vdW-DF2_prefactor_over_the_top_at_300_°C_per_s": "8.0e+11", "log10_rate_constant_per_s": {"rev-vdW-DF2": [-5.2, -2.2, -0.1], "r²SCAN+rVV10": [-5.8, -2.7, -0.5], "optB88-vdW": [-5.8, -2.7, -0.5], "RPBE": [-9.1, -5.4, -2.8], "range": [3.9, 3.2, 2.7], "range_without_RPBE": [0.6, 0.5, 0.4]}}}, "in_rev-vdW-DF2": {"apart": {"CH2C(C)O*": "C to 3 Rh; C to 2 Rh; C to 1 Rh; O to 1 Rh", "O*": "O to 2 Rh", "CHC(C)O*": "C to 3 Rh; C to 2 Rh", "OH*": "O to 2 Rh"}, "along_the_path": {"before": {"eV_against_the_top_on_the_structures_mesh": -1.07, "parting_C3–H5_Å": 1.09, "forming_H5–O7_Å": 2.53, "bonded": "C to 3 Rh; C to 2 Rh; C to 1 Rh; O to 1 Rh; O to 2 Rh"}, "top": {"eV_against_the_top_on_the_structures_mesh": 0.0, "parting_C3–H5_Å": 1.51, "forming_H5–O7_Å": 1.16, "bonded": "C to 3 Rh; C to 2 Rh; C to 1 Rh; O to 1 Rh; O to 2 Rh"}, "after": {"eV_against_the_top_on_the_structures_mesh": -1.22, "parting_C3–H5_Å": 3.6, "forming_H5–O7_Å": 0.98, "bonded": "C to 3 Rh; C to 2 Rh; O to 2 Rh"}}, "at_the_top": {"bonds_to_the_slab_Å": {"C1–Rh(s)": [1.98, 1.99, 2.0], "C2–Rh(s)": [2.41, 2.51], "C3–Rh(s)": [2.01], "O6–Rh(s)": [2.06], "O7–Rh(s)": [2.0, 2.05]}, "own_bonds_Å": {"C1–C2": 1.48, "C2–C3": 1.44, "C3–H4": 1.1, "C2–O6": 1.32, "H5–O7": 1.16}, "bader_charge_e": -1.3, "bader_charges_e": {"C1": -0.33, "C2": 0.64, "C3": -0.29, "H4": 0.07, "H5": 0.46, "O6": -0.98, "O7": -0.86}, "work_function_eV": {"clean": 5.15, "with_it": 5.38}, "d_band_centre_of_the_bonded_atoms_when_clean_eV": -1.75, "largest_move_of_a_slab_atom_Å": 0.14, "wavenumbers_cm-1": "1147i 165 230 286 312 322 409 424 465 491 535 596 620 696 935 995 1149 1178 1246 1265 2993", "structure_Å": "C1 0.00 0.00 0.05; C2 -0.67 -0.63 1.21; C3 -1.96 -0.15 1.60; H4 -2.38 -0.48 2.57; H5 -2.62 1.13 1.14; O6 -0.10 -1.70 1.74; O7 -3.44 1.84 0.74; Rh(s) -1.23 0.60 -1.40; Rh(s) 0.86 -1.15 -1.35; Rh(s) 1.21 1.43 -0.59; Rh(s) -2.70 -1.18 0.04; Rh(s) -0.53 -2.88 0.11; Rh(s) -3.26 2.33 -1.24; Rh(s) -4.77 0.53 0.02"}}, "run_times": ["a search for a fragment's poses with the learned potential PET-MAD (78 atoms): 452 s on 16 vCPUs (AMD EPYC).", "a search for a step's saddles with the learned potential PET-MAD (79 atoms): 1,684 s on 16 vCPUs (Intel Xeon).", "rev-vdW-DF2 search for a saddle and its ends in our DFT code, with the learned potential PET-MAD choosing the steps, 2 runs (79 atoms): 559 to 1,748 s each on 16 vCPUs (AMD EPYC, Intel Xeon).", "rev-vdW-DF2 relaxation of a slab in our DFT code (72 atoms): 34 s on 16 vCPUs (AMD EPYC).", "rev-vdW-DF2 single point on a slab in our DFT code, with a search for lower electronic states, 3 runs (72 to 79 atoms): 25 to 363 s each on 16 vCPUs (AMD EPYC).", "r²SCAN+rVV10 single point on a slab in our DFT code, with a search for lower electronic states, 2 runs (72 to 79 atoms): 122 to 148 s each on 16 vCPUs (AMD EPYC).", "optB88-vdW single point on a slab in our DFT code, with a search for lower electronic states, 2 runs (72 to 79 atoms): 38 to 73 s each on 16 vCPUs (AMD EPYC, Intel Xeon).", "RPBE single point on a slab in our DFT code, with a search for lower electronic states, 2 runs (72 to 79 atoms): 29 to 45 s each on 16 vCPUs (AMD EPYC).", "searches for saddles and their ends with a learned potential, and not DFT (79 atoms): 7 s on one shared H100.", "rev-vdW-DF2 force constants of an adsorbate by finite differences in our DFT code, 2 runs (79 atoms): 348 to 639 s each on 16 vCPUs (AMD EPYC)."]}